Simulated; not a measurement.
{"material": "amorphous SiO₂/largely crystalline HfO₂ with an oxide layer of 75% Sr and 25% B", "family": "dipole layers between amorphous silica and largely crystalline hafnia", "design": {"dopant": "B", "codopant": "Sr", "share": 75}, "added_cations_1e14_per_cm2": {"B": 1.81, "Sr": 5.44}, "method": "Learned potentials made this structure. NEP89 quenched the two films, and PET-MAD relaxed them, and then, with every mass set to 25 u, melted the middle of the stack at 5000 K, held it at 3200 K for 4.5 ps, cooled it to 1400 K in 9 ps and then to 100 K, and relaxed it. r²SCAN at 500 eV (PAW, Γ point, dipole correction) then relaxed it for up to 12 steps, towards 0.12 eV/Å. Atoms tagged 0 stayed where the potentials put them, and those tagged 2 moved as one body. The undoped stacks' and crystalline oxides' values were calculated beforehand in the DFT code, with the same PAW files. A threshold shift is the vacuum step of a blank, which is the same stack with a layer of HfO₂, less this stack's.", "check_against_measurements": "This method missed its check: for six elements, differences between mean shifts were 0.32 V off, where 0.25 was allowed and predicting no change gives 0.44. That supports a large change's direction, and not its size. The other quantities are unchecked. No measured shift was compared for B. Measured with Sr alone, in other stacks: the most negative of five caps of unknown dose (Kirsch et al., Applied Physics Letters, 2008), whose shifts were 0.25 to 0.6 V in size (Sivasubramani et al., VLSI Symposium 2007).", "limits": "There is no silicon channel, gate metal or fixed charge, and the layer was put at the interface by hand. The potentials have no explicit long-range electrostatics. PET-MAD's energies favour large dipoles more than r²SCAN's do, so it probably exaggerates differences between layers. The slab's free faces can set its gap. The melt's height is fixed by an assumed volume for each oxide, which the added thickness mostly repeats.", "note": "This is one small glass. Its step scatters from glass to glass by 0.6 to 1.2 V, depending on the layer, so only the mean of many is a prediction. A state's shares are as the DFT code divides it among the atoms, and another division would give other shares.", "zero_of_the_shifts": "The blank only adds HfO₂ to HfO₂, which should shift nothing, yet its vacuum step lies 0.26 ± 0.05 V from that of the stack with no layer, for an unknown cause. So the zero of these shifts is unsure by about that much, and those from the blank were mostly more negative than the measured ones.", "threshold_shift_of_all_cells_V": {"mean": -0.932, "standard_error": 0.089, "cells": 127, "mean_from_the_stack_with_no_layer": -0.661}, "r2SCAN": {"vacuum_step_hafnia_less_silica_eV": -2.209, "slab_gap_eV": 3.236, "highest_filled_state_shares": {"Si": 0.04, "O": 0.94, "Hf": 0.0, "Sr": 0.01, "B": 0.0}, "lowest_empty_state_shares": {"Si": 0.0, "O": 0.4, "Hf": 0.6, "Sr": 0.0, "B": 0.0}, "threshold_shift_V": 0.73, "largest_force_left_eV_per_angstrom": 1.397, "dopants": {"B": {"effective_coordination_number": 3.41, "oxygen_bond_angstrom": 1.427, "share_of_its_oxygens_on_Si": 0.0, "share_of_its_oxygens_on_Hf": 0.86}, "Sr": {"effective_coordination_number": 5.15, "oxygen_bond_angstrom": 2.555, "share_of_its_oxygens_on_Si": 0.61, "share_of_its_oxygens_on_Hf": 0.52}}, "Si_O_Si_bridges": 42, "oxygens_on_one_Si": 12, "O_O_bonds": 0}, "structure_from_the_learned_potentials": {"cell_angstrom": [10.5, 10.5, 29.0], "elements": "Si O Si O O O O O O Si O O Si O O O Si O O O Si O O O Si O O O O O Si O Si Si Si Si Si Si O O O O O Si Si O O O Si O O Si O Si Si O O Si O Si O O O O Si O O O O O Si O O Hf O O O O O O O O Hf Hf O Hf O O Hf O O O O O O O O O Hf Hf Hf Hf Hf Hf Hf O Hf O O O O O Hf Hf Hf Hf O O O Hf O O O Hf O O O Hf O O O O O Hf Hf O O O O Hf O Hf O O Sr O O O B B Sr O O O Sr O Sr Sr O O Sr", "tags": "00101001100001000111111100000101000011100011011011010110011001000110111021122122111211212121211222121211122111121121221122221122221212211212122111111111111111111", "positions_angstrom": [[4.132, 8.754, 5.935], [2.688, 8.373, 5.233], [1.002, 1.124, 15.082], [7.721, 10.191, 6.296], [7.119, 6.343, 12.154], [3.812, 10.216, 6.543], [1.936, 1.716, 6.053], [4.079, 2.814, 10.224], [10.156, 2.001, 14.941], [5.612, 3.394, 6.647], [0.353, 2.418, 8.143], [10.269, 0.332, 6.649], [8.254, 7.881, 8.47], [9.321, 3.094, 10.235], [8.756, 3.938, 7.905], [3.432, 5.638, 8.353], [9.342, 2.672, 8.737], [0.032, 1.916, 12.159], [1.825, 6.697, 12.238], [6.872, 1.489, 13.127], [3.34, 7.284, 11.881], [5.991, 4.063, 12.84], [8.523, 3.512, 12.605], [1.186, 6.255, 9.776], [0.407, 1.832, 6.605], [3.043, 1.366, 8.323], [9.001, 9.326, 8.453], [4.945, 4.82, 6.224], [0.233, 7.231, 5.555], [7.844, 8.854, 12.285], [9.237, 6.753, 5.993], [3.347, 7.556, 10.236], [8.638, 3.799, 6.279], [2.546, 6.866, 8.978], [3.883, 5.871, 6.798], [1.753, 7.31, 6.08], [0.612, 6.128, 11.289], [8.293, 6.919, 16.297], [0.582, 9.933, 12.455], [9.83, 2.774, 5.778], [2.514, 5.866, 5.903], [5.71, 3.415, 8.251], [0.328, 4.59, 11.773], [9.877, 3.288, 11.705], [7.04, 8.724, 6.077], [6.677, 2.652, 10.728], [9.412, 6.924, 15.194], [8.46, 1.379, 8.259], [5.518, 3.428, 9.848], [4.574, 0.203, 10.292], [4.424, 7.41, 6.823], [8.18, 7.476, 11.571], [5.634, 8.903, 5.273], [5.818, 5.412, 11.898], [7.001, 2.848, 12.326], [9.16, 6.843, 7.616], [8.917, 5.226, 5.565], [3.493, 1.287, 9.926], [7.93, 7.428, 9.956], [3.354, 1.25, 6.754], [6.888, 8.104, 7.599], [9.76, 6.949, 11.718], [7.098, 3.296, 5.982], [4.581, 2.198, 6.243], [8.854, 0.055, 7.409], [2.002, 1.28, 13.704], [5.42, 9.881, 17.669], [1.863, 7.658, 7.7], [5.679, 4.971, 10.349], [4.432, 6.124, 12.307], [1.298, 0.834, 12.254], [8.114, 7.74, 5.33], [9.239, 1.556, 23.713], [6.994, 1.702, 18.271], [8.774, 7.087, 17.928], [6.43, 1.554, 23.763], [9.24, 5.058, 23.71], [5.559, 8.755, 19.872], [1.5, 3.305, 21.951], [3.995, 8.555, 23.714], [8.139, 10.395, 18.157], [2.655, 4.921, 20.048], [1.992, 8.303, 18.17], [0.034, 10.303, 23.339], [8.224, 1.588, 20.133], [4.347, 3.343, 19.583], [3.99, 1.561, 23.709], [8.403, 3.236, 18.097], [7.868, 1.556, 22.24], [4.06, 5.264, 15.757], [4.031, 6.804, 21.754], [2.653, 10.277, 18.189], [9.246, 8.557, 23.713], [5.443, 1.462, 19.576], [2.066, 7.54, 16.3], [3.987, 5.059, 23.714], [6.429, 5.054, 23.764], [4.025, 3.312, 21.754], [7.015, 4.988, 18.346], [5.284, 6.805, 23.339], [6.998, 8.623, 18.312], [2.619, 5.056, 22.238], [9.647, 3.287, 19.686], [9.776, 6.848, 19.674], [4.613, 6.923, 19.759], [6.75, 3.306, 21.95], [0.037, 6.805, 23.335], [3.275, 3.34, 17.886], [0.23, 8.716, 19.244], [7.607, 5.419, 16.42], [0.195, 5.067, 20.375], [9.276, 3.304, 21.756], [2.44, 5.505, 16.767], [1.883, 1.869, 18.208], [7.867, 5.056, 22.239], [4.185, 10.285, 19.581], [9.279, 10.304, 21.755], [1.181, 5.056, 23.761], [1.198, 4.75, 15.611], [9.45, 10.306, 19.669], [1.18, 1.554, 23.767], [6.436, 8.557, 23.765], [6.754, 10.304, 21.947], [5.28, 3.306, 23.337], [8.264, 5.112, 19.966], [2.937, 1.628, 20.032], [6.755, 6.807, 21.953], [5.287, 10.304, 23.338], [1.503, 10.306, 21.951], [4.03, 10.302, 21.756], [8.267, 8.512, 20.077], [9.28, 6.807, 21.753], [5.396, 5.028, 19.94], [2.622, 8.557, 22.24], [2.616, 1.556, 22.24], [5.852, 3.423, 18.059], [2.978, 8.524, 20.099], [1.506, 6.807, 21.945], [3.56, 6.99, 18.135], [0.03, 3.304, 23.34], [6.097, 1.292, 16.477], [7.872, 8.556, 22.241], [1.187, 8.554, 23.762], [7.17, 8.113, 16.276], [5.484, 10.075, 12.315], [1.088, 6.262, 18.634], [3.677, 8.451, 12.905], [4.993, 10.028, 15.267], [1.318, 4.991, 19.466], [5.485, 0.042, 16.371], [4.224, 2.866, 15.442], [2.196, 1.136, 10.94], [0.123, 1.393, 19.185], [6.167, 6.8, 18.386], [9.512, 4.267, 15.055], [0.529, 10.119, 15.378], [0.864, 8.114, 14.197], [8.959, 0.163, 13.654], [0.918, 3.753, 18.672], [2.018, 1.711, 16.242], [4.709, 7.592, 15.253]]}, "structure_after_r2SCAN": {"cell_angstrom": [10.5, 10.5, 29.0], "elements": "Si O Si O O O O O O Si O O Si O O O Si O O O Si O O O Si O O O O O Si O Si Si Si Si Si Si O O O O O Si Si O O O Si O O Si O Si Si O O Si O Si O O O O Si O O O O O Si O O Hf O O O O O O O O Hf Hf O Hf O O Hf O O O O O O O O O Hf Hf Hf Hf Hf Hf Hf O Hf O O O O O Hf Hf Hf Hf O O O Hf O O O Hf O O O Hf O O O O O Hf Hf O O O O Hf O Hf O O Sr O O O B B Sr O O O Sr O Sr Sr O O Sr", "tags": "00101001100001000111111100000101000011100011011011010110011001000110111021122122111211212121211222121211122111121121221122221122221212211212122111111111111111111", "positions_angstrom": [[4.132, 8.754, 5.935], [2.688, 8.373, 5.233], [1.715, 1.13, 15.13], [7.721, 10.191, 6.296], [7.233, 6.412, 12.178], [3.812, 10.216, 6.543], [1.936, 1.716, 6.053], [4.12, 2.878, 10.252], [10.688, 1.702, 15.178], [5.612, 3.394, 6.647], [0.353, 2.418, 8.143], [10.269, 0.332, 6.649], [8.254, 7.881, 8.47], [9.489, 2.972, 10.264], [8.756, 3.938, 7.905], [3.432, 5.638, 8.353], [9.342, 2.672, 8.737], [0.463, 2.366, 12.411], [1.977, 6.882, 12.154], [6.982, 1.671, 13.071], [3.502, 7.387, 11.739], [6.106, 4.153, 12.715], [8.648, 3.637, 12.562], [1.209, 6.304, 9.775], [0.407, 1.832, 6.605], [3.043, 1.366, 8.323], [9.001, 9.326, 8.453], [4.945, 4.82, 6.224], [0.233, 7.231, 5.555], [7.845, 8.918, 12.334], [9.237, 6.753, 5.993], [3.436, 7.622, 10.116], [8.638, 3.799, 6.279], [2.546, 6.866, 8.978], [3.883, 5.871, 6.798], [1.753, 7.31, 6.08], [0.684, 6.335, 11.305], [9.409, 7.199, 15.749], [0.455, 10.237, 12.412], [9.83, 2.774, 5.778], [2.514, 5.866, 5.903], [5.71, 3.415, 8.251], [0.363, 4.814, 11.804], [10.008, 3.463, 11.688], [7.04, 8.724, 6.077], [6.789, 2.732, 10.64], [10.561, 7.004, 14.712], [8.46, 1.379, 8.259], [5.552, 3.483, 9.827], [4.675, 0.301, 10.184], [4.424, 7.41, 6.823], [8.254, 7.586, 11.566], [5.634, 8.903, 5.273], [5.934, 5.523, 11.798], [7.172, 2.973, 12.208], [9.16, 6.843, 7.616], [8.917, 5.226, 5.565], [3.542, 1.342, 9.888], [7.912, 7.483, 9.973], [3.354, 1.25, 6.754], [6.888, 8.104, 7.599], [9.843, 7.167, 11.659], [7.098, 3.296, 5.982], [4.581, 2.198, 6.243], [8.854, 0.055, 7.409], [2.346, 1.034, 13.609], [6.602, 10.182, 17.206], [1.863, 7.658, 7.7], [5.796, 5.04, 10.27], [4.548, 6.218, 12.181], [1.41, 0.994, 12.25], [8.114, 7.74, 5.33], [10.524, 1.981, 23.114], [8.288, 2.108, 17.679], [9.869, 7.304, 17.398], [7.715, 1.979, 23.164], [10.525, 5.483, 23.111], [6.769, 9.057, 19.365], [2.785, 3.73, 21.352], [5.28, 8.98, 23.115], [9.327, 10.758, 17.607], [3.926, 5.454, 19.419], [3.062, 8.88, 17.353], [1.319, 10.728, 22.74], [9.459, 2.042, 19.514], [5.647, 3.658, 18.991], [5.275, 1.986, 23.11], [9.671, 3.71, 17.472], [9.152, 1.98, 21.641], [5.091, 5.551, 15.332], [5.316, 7.229, 21.155], [3.954, 10.764, 17.61], [10.531, 8.982, 23.114], [6.737, 1.824, 18.972], [2.995, 7.781, 15.67], [5.272, 5.483, 23.115], [7.714, 5.479, 23.165], [5.31, 3.737, 21.155], [8.171, 5.42, 17.808], [6.569, 7.23, 22.741], [8.199, 8.968, 17.826], [3.904, 5.481, 21.639], [10.89, 3.747, 19.091], [11.011, 7.244, 19.092], [5.661, 7.311, 19.056], [8.035, 3.73, 21.351], [1.322, 7.23, 22.736], [4.54, 3.568, 17.367], [1.419, 9.113, 18.672], [8.513, 5.813, 15.817], [1.453, 5.494, 19.833], [10.561, 3.729, 21.157], [3.4, 5.868, 16.206], [3.095, 2.226, 17.735], [9.152, 5.48, 21.64], [5.431, 10.629, 19.017], [10.564, 10.729, 21.157], [2.465, 5.481, 23.162], [2.262, 4.801, 15.185], [10.695, 10.714, 19.059], [2.465, 1.979, 23.168], [7.721, 8.982, 23.166], [8.038, 10.729, 21.349], [6.564, 3.73, 22.738], [9.485, 5.514, 19.409], [4.226, 2.015, 19.52], [8.04, 7.232, 21.354], [6.572, 10.728, 22.739], [2.788, 10.731, 21.352], [5.315, 10.727, 21.158], [9.504, 8.909, 19.501], [10.565, 7.232, 21.154], [6.59, 5.43, 19.265], [3.907, 8.981, 21.641], [3.901, 1.981, 21.641], [7.111, 3.772, 17.438], [4.158, 8.959, 19.5], [2.791, 7.232, 21.347], [4.738, 7.68, 17.37], [1.315, 3.729, 22.741], [7.34, 1.489, 15.934], [9.156, 8.98, 21.642], [2.472, 8.979, 23.164], [8.502, 8.58, 15.715], [5.701, 10.248, 12.129], [2.284, 6.687, 18.056], [3.926, 8.624, 12.641], [6.079, 10.204, 14.869], [2.56, 5.455, 18.904], [6.612, 0.293, 15.923], [5.352, 3.214, 15.065], [2.224, 1.151, 10.861], [1.368, 1.84, 18.756], [7.249, 7.211, 17.709], [10.578, 4.248, 14.884], [1.838, 10.161, 15.83], [1.652, 8.597, 13.874], [8.962, 0.192, 13.792], [2.197, 4.21, 18.111], [2.854, 2.091, 15.807], [5.904, 7.705, 14.856]]}, "run_times": ["melt and quench of 2 cells with the learned potential PET-MAD, 64 runs (161 atoms): 2,542 to 6,473 s each on 4 vCPUs (AMD EPYC, Intel Xeon).", "r²SCAN relaxation, 127 runs (161 atoms): 115 to 875 s each on 16 vCPUs (AMD EPYC, Intel Xeon).", "HSE06 single point, 4 runs (161 atoms): 391 to 465 s each on 16 vCPUs (AMD EPYC)."]}